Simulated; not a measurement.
{"formula": "NdN", "space_group": "Fm-3m", "property": "an insulator's quasiparticle gap, as photoemission measures it", "method": {"name": "G₀W₀, starting from the crystal as relaxed in r²SCAN", "program": "dft", "settings": {"start": "HSE06"}, "as_run": ["G₀W₀ from HSE06, by the DFT code, on the structure that r²SCAN relaxed in the DFT code, with the screening's full dependence on frequency and without spin–orbit coupling or phonons."], "by_quantity": ["band gap, least direct gap: G₀W₀ from HSE06"], "in_general": "One step of many-body perturbation theory corrects a starting functional's band edges for screened exchange and correlation. Excitons, phonons and spin–orbit coupling, which usually lower absorption edges, are left out. Started from r²SCAN it averaged 0.1 eV above 24 simple solids' measured gaps, and started from HSE06 0.3, scattering by 0.2. From r²SCAN, shallow filled d levels left gaps too narrow, by 1.4 eV in CuCl and 0.5 in ZnO, probably partly because our basis is incomplete. The DFT code calculates the quasiparticle levels. Our own scripts extrapolate them in plane waves and k-points, interpolate the corrections onto the crystal's denser bands, and for heavy atoms may estimate spin–orbit coupling from its effect in r²SCAN.", "caveats": ["Those differ slightly, which adds to the error of any difference between the runs, and can by itself fail a check.", "Our PAW files hold the 4f electrons of Nd in the core, as those of a trivalent ion, so its 4f moments and levels are left out unless a method treats that shell by name."]}, "notes": ["G₀W₀ from HSE06, by the DFT code, on the structure that r²SCAN relaxed in the DFT code, with the screening's full dependence on frequency and without spin–orbit coupling or phonons.", "The 4f electrons of Nd are held in the core, so this is the gap between the other bands, and any 4f level inside it is missed. There is no harder PAW file with that core, so every run has the usual one for Nd."], "values": {"band_gap_by_G₀W₀_from_HSE06_in_eV": 0.85, "least_direct_gap_by_G₀W₀_from_HSE06_in_eV": 0.97, "excess_of_the_least_direct_gap_over_the_band_gap_by_G₀W₀_from_HSE06_in_eV": 0.12}, "structure": {"cell": {"a": 5.156}, "sites": [["Nd", "4a", 0, 0, 0], ["N", "4b", 0.5, 0.5, 0.5]], "relaxed_in": "r²SCAN", "starting_structure": "a measured one from the Crystallography Open Database"}, "notes_on_the_results": {"notes": ["Band gap by G₀W₀: 0.85 eV, indirect, from Γ to X. The least direct gap is 0.97 eV, at X.", "In HSE06, G₀W₀'s two edge states lie 0.59 eV apart. With bare exact exchange in place of HSE06's exchange and correlation they would lie 6.4 eV apart, so screening takes back 5.6 eV. The quasiparticles' weights Z are 0.74 at the top and 0.80 at the bottom.", "Convergence: 1000 k-points, with the screening and the empty bands cut off at 100 eV, give an unconverged 0.37 eV. Extrapolating the mesh, from 512 and 1000 points, changes that by +0.03 eV. Extrapolating the basis, by runs with harder PAW files and cutoffs of up to 600 eV on a coarser mesh, changes it by +0.45 eV. The numerical error is about ±0.06 eV, mostly from the basis."], "on_the_method": {"caveats": ["The numerical error is about ±0.06 eV, mostly from the basis."], "uncertainty_of_the_calculation": {"band gap": "0.06 eV"}}}, "run_times": {"this_calculation": ["G₀W₀@HSE06 quasiparticle energies with their ground state, 2 runs (2 atoms, 86 bands, 100 eV screening cutoff): 8 s (128 k-points) and 16 s (8×8×8 k-mesh) on 4 vCPUs (AMD EPYC).", "G₀W₀@HSE06 quasiparticle energies with their ground state, 4 runs (2 atoms): from 6 s (16 k-points, 334 bands, 260 eV screening cutoff) to 23 s (10×10×10 k-mesh, 86 bands, 100 eV screening cutoff) on 16 vCPUs, summing to 44 s.", "HSE06 ground state for G₀W₀, with its SCF unconverged (2 atoms, 16 k-points): 4 s on 4 vCPUs (AMD EPYC).", "G₀W₀@HSE06 quasiparticle energies with their ground state (2 atoms, 16 k-points, 86 bands, 100 eV screening cutoff): 8 s on 4 vCPUs (AMD EPYC).", "r²SCAN single point with band energies (2 atoms, 9×9×9 k-mesh, bands at 60 k-points): 3 s on 4 vCPUs (AMD EPYC).", "Together these used 14 vCPU-minutes."]}}